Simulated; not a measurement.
{"molecule": "Ir(MeCp)(C2H4)2", "what": "The cross section and rate for the ionisation of bis(ethylene)(methylcyclopentadienyl)iridium by electrons, with its polarisability, in the gas", "formula": "C10H15Ir", "ligands": {"MeCp": "methylcyclopentadienyl", "C2H4": "ethylene"}, "about": "Each species is calculated as one molecule in vacuum, in its lowest form found. Molecules are chosen to fill series, and some have never been made.", "series": ["The ions of Ir(C2H4)2X, in the gas", "The ions of Ir(MeCp)(C2H4)ₙ, in the gas"], "method": {"structure": "The lowest form found of the neutral, a singlet, from starts that the learned potential OrbMol-v2 proposed. It was relaxed in ωB97X-D3(BJ), in PySCF.", "cross_section": "The binary-encounter-Bethe (BEB) model of Kim and Rudd (Phys. Rev. A 50, 3954), a formula with no fitted constant, on the binding and kinetic energies of Hartree–Fock orbitals from PySCF 2.15.1. Those are in def2-TZVP. The level with the largest share (99%) of the orbital that ωB97X-D3(BJ)'s ion lacks is moved to ωB97M-V's vertical ionisation energy, as is any that lies above that, and the others keep Hartree–Fock's energies, which are often too deep. The rates depend strongly on those levels, so they're rougher than the peak. It's the total over all the ions that a collision gives, but leaves out excitation followed by autoionisation. Orbitals of like energies are listed together. Atoms beyond Ne have that basis uncontracted, and SBKJC core potentials, after Huo and Kim (Chem. Phys. Lett. 319, 576). Ionisation from those cores is left out.", "on_G₀W₀'s_levels": "The same sum, on ωB97X-D3(BJ)'s orbitals in that basis, with their binding energies from PySCF's G₀W₀ (density-fitted, by analytic continuation), and with no level moved. Each estimates a band of the photoelectron spectrum, without spin–orbit coupling, though beyond about 20 eV a real band often breaks up into satellites. Levels that DFT puts deeper than 40 eV only keep DFT's energies, and are marked so. A level's make-up is Löwdin's, in the free atoms' orbitals.", "dipole_and_polarisability": "ωB97M-V without its VV10 term, in PySCF, with all electrons in x2c-TZVPPall and diffuse functions. The polarisability is the electronic part alone, from the dipole in small static fields."}, "checks_against_measurements": ["On 1 measured peak cross section of a transition metal's compound, BEB on Hartree–Fock's levels is off by 0.30 Å² (2.0%), but that is too few to judge. BEB on G₀W₀'s levels is off by 9.7%.", "The rates, and the cross sections away from the peak, aren't checked.", "On 23 measured first photoelectron bands of transition metals' compounds (mostly closed shells), G₀W₀ is off by a mean of 0.25 eV (2.6%) and at most 0.7 eV, which passes the limit of 5% that was set beforehand. Their deeper levels aren't checked.", "On 16 measured polarisabilities (of hydrides, halides, three metallocenes and OsO4), ωB97M-V is off by a mean of 0.31 Å³ (3.6%), which passes the limit of 6% that was set beforehand, as do its trends. It had no case like this one, so this counts as unchecked."], "vertical_ionisation_energy_eV": {"ωB97M-V": 7.44, "PBE0-D3(BJ)": 7.33, "r²SCAN-D4": 7.28, "B2GP-PLYP-D3(BJ)": 7.41}, "Hartree–Fock_orbitals_[binding_eV,kinetic_eV,electrons]": [[7.6, 33.5, 2, "moved to the ionisation energy"], [9.3, 31.6, 2], [9.7, 55.5, 2], [9.9, 50.9, 2], [10.3, 49.0, 2], [11.2, 39.4, 4], [11.6, 35.9, 2], [12.8, 30.4, 2], [13.7, 27.4, 2], [13.9, 34.9, 2], [14.5, 38.2, 2], [14.6, 28.6, 2], [15.1, 34.5, 2], [15.7, 31.8, 6], [16.0, 28.5, 4], [16.4, 26.0, 2], [17.4, 24.4, 2], [19.0, 31.8, 2], [20.1, 32.8, 2], [20.9, 34.7, 4], [21.6, 32.6, 2], [24.9, 38.9, 2], [26.9, 40.1, 4], [27.9, 37.6, 4], [32.5, 37.8, 2], [66.0, 60.0, 6], [113.5, 45.7, 2], [305.8, 435.9, 20]], "BEB_cross_section_Å²": {"8 eV": 0.143, "10 eV": 0.825, "12 eV": 2.36, "15 eV": 5.35, "20 eV": 11.5, "30 eV": 20.8, "50 eV": 28.4, "70 eV": 30.0, "100 eV": 29.1, "200 eV": 23.1, "500 eV": 13.6, "1000 eV": 8.22}, "its_peak": {"eV": 74, "Å²": 30.0}, "BEB_rate_coefficient_for_Maxwellian_electrons_m³_per_s": {"kT = 2 eV": {"value": 1.3e-15, "with_the_methods'_highest_and_lowest_ionisation_energies": [1.3e-15, 1.4e-15]}, "kT = 3 eV": {"value": 8.2e-15, "with_the_methods'_highest_and_lowest_ionisation_energies": [8.2e-15, 8.4e-15]}, "kT = 5 eV": {"value": 4.5e-14, "with_the_methods'_highest_and_lowest_ionisation_energies": [4.5e-14, 4.6e-14]}, "kT = 10 eV": {"value": 2.2e-13, "with_the_methods'_highest_and_lowest_ionisation_energies": [2.2e-13, 2.2e-13]}}, "on_G₀W₀'s_levels": {"G₀W₀_levels_[binding_eV,kinetic_eV,electrons,make-up]": [[7.4, 35.6, 2, "78% C 2p"], [7.7, 54.9, 2, "82% Ir 5d"], [8.0, 53.4, 2, "73% Ir 5d"], [8.9, 33.0, 2, "92% C 2p"], [9.0, 48.7, 2, "66% Ir 5d, 25% C 2p"], [10.3, 40.7, 2, "56% C 2p, 34% Ir 5d"], [10.5, 33.5, 2, "78% C 2p"], [10.6, 40.3, 2, "69% C 2p, 23% Ir 5d"], [11.8, 31.4, 2, "50% C 2p, 43% H 1s"], [12.6, 28.1, 2, "52% C 2p, 43% H 1s"], [12.8, 35.7, 2, "71% C 2p, 27% H 1s"], [13.1, 38.9, 2, "85% C 2p"], [13.4, 29.9, 2, "72% C 2p, 21% H 1s"], [13.7, 34.9, 2, "73% C 2p, 23% H 1s"], [14.1, 34.4, 2, "67% C 2p, 24% H 1s"], [14.5, 30.4, 6, "64% C 2p, 26% H 1s"], [14.8, 26.7, 2, "73% C 2p"], [14.8, 29.8, 2, "62% C 2p, 30% H 1s"], [15.8, 24.3, 2, "66% C 2p, 24% H 1s"], [17.1, 33.5, 2, "58% C 2p, 20% H 1s"], [17.9, 32.5, 2, "49% C 2p, 26% H 1s"], [18.3, 36.0, 2, "48% C 2p, 25% C 2s"], [18.6, 35.0, 2, "33% C 2s, 31% H 1s"], [19.0, 33.5, 2, "36% C 2s, 35% H 1s"], [21.7, 39.8, 2, "46% C 2s, 29% C 2p"], [23.0, 41.1, 4, "58% C 2s"], [23.9, 38.3, 4, "59% C 2s"], [27.3, 38.4, 2, "62% C 2s, 25% C 2p"], [59.1, 60.5, 6, "98% Ir 5p", "DFT's"], [102.3, 46.8, 2, "95% Ir 5s", "DFT's"], [279.8, 435.5, 20, "99% C 1s", "DFT's"]], "BEB_cross_section_Å²": {"8 eV": 0.179, "10 eV": 1.66, "12 eV": 3.86, "15 eV": 7.97, "20 eV": 15.6, "30 eV": 26.2, "50 eV": 34.2, "70 eV": 35.5, "100 eV": 34.1, "200 eV": 26.6, "500 eV": 15.5, "1000 eV": 9.33}, "its_peak": {"eV": 69, "Å²": 35.5}, "BEB_rate_coefficient_for_Maxwellian_electrons_m³_per_s": {"kT = 2 eV": 2.1e-15, "kT = 3 eV": 1.2e-14, "kT = 5 eV": 6.3e-14, "kT = 10 eV": 2.8e-13}, "agreement": "Its first level, at 7.44 eV, is 1% below ωB97M-V's vertical ionisation energy without its spin–orbit shift. Its peak is 18% above that on Hartree–Fock's levels, and its rate at kT = 3 eV is 50% above theirs."}, "in_ωB97M-V": {"dipole_moment_D": 1.99, "mean_polarisability_Å³": 21.9}, "atoms_in_ωB97X-D3(BJ)_Å": "Ir 0.000 0.000 0.000; C 0.278 1.719 1.404; C 0.302 0.529 2.187; C -0.623 0.179 3.316; C 1.414 -0.263 1.736; C 2.089 0.431 0.690; C 1.359 1.646 0.451; H -0.430 2.540 1.513; H -0.785 -0.908 3.371; H -1.600 0.666 3.188; H -0.199 0.505 4.280; H 1.694 -1.235 2.142; H 2.986 0.100 0.169; H 1.622 2.415 -0.275; C -1.707 -1.208 0.213; C -0.577 -2.021 -0.134; H -2.492 -1.045 -0.533; H -2.087 -1.224 1.242; H -0.517 -2.464 -1.133; H -0.106 -2.639 0.639; C -0.951 0.884 -1.648; C 0.100 0.012 -2.094; H -0.792 1.969 -1.679; H -1.994 0.597 -1.809; H -0.164 -0.931 -2.585; H 1.035 0.446 -2.466", "run_times": ["ωB97X-D3(BJ) relaxations of a neutral species, with its vibrations, and its single points in four functionals and with spin–orbit coupling, and its ions at that structure, its Hartree–Fock orbitals and its dipole in small fields, in PySCF (26 atoms): 1,941 s on 16 vCPUs (AMD EPYC).", "ωB97X-D3(BJ) single points of a neutral and its cation, with the neutral's Hartree–Fock orbitals and G0W0 levels, in PySCF (26 atoms): 323 s on 16 vCPUs (AMD EPYC)."]}